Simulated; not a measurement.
{"formula": "Cs2MnAuS4", "space_group": "Amm2", "property": "band gap", "method": {"name": "HSE06, without phonons or spin–orbit coupling, but for the values that name the coupling", "program": "dft", "known_error": "In our tests on 44 magnetic insulators of 3d metals, HSE06 missed the measured gap, mostly an edge of absorption, by 0.7 eV on average, and was usually too wide."}, "notes": ["Whether the gap is direct is judged in the zone of the magnetic cell, which is twice as large as the crystal's primitive cell and folds its bands.", "That is with the moments along c, and is only an estimate, since a magnet's band edges may be other states in the two methods.", "The remaining notes are on the crystal's structure and ground state.", "r²SCAN+rVV10 can choose the wrong magnetic order, or give one to a crystal that really has none."], "values": {"band_gap_eV": 2.39, "gap_type": "indirect, but nearly direct", "least_direct_gap_eV": 2.41, "band_gap_with_spin_orbit_eV": 2.4}, "structure": {"cell": {"a": 6.832, "b": 5.967, "c": 14.363}, "sites": [["Cs", "2a", 0, 0, 0], ["Cs", "2b", 0.5, 0, 0.358], ["Mn", "2a", 0, 0, 0.6836], ["Au", "2b", 0.5, 0, 0.6797], ["S", "4c", 0.2405, 0, 0.5715], ["S", "4c", 0.2465, 0, 0.7915]], "relaxed_in": "r²SCAN+rVV10", "starting_structure": "a calculated one from the Open Quantum Materials Database"}, "ground_state": {"method": "r²SCAN+rVV10", "program": "dft", "energy_above_hull_meV_per_atom": 85, "band_gap_eV": 1.57, "band_gap_with_spin_orbit_eV": 1.58, "magnetic_order": "antiferromagnetic"}, "notes_on_the_results": {"notes": ["The gap with spin–orbit coupling is HSE06's, plus the 0.01 eV that the coupling adds to the gap in r²SCAN+rVV10 on this structure."]}, "run_times": {"this_property": ["HSE06 single point with band energies (16 atoms, 24 k-points, bands at 1 k-point, spin-polarised): 46 s on 32 vCPUs (Intel Xeon)."]}}